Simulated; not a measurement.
{"formula": "NiRh3Se8", "space_group": "C2/m", "property": "orbital make-up of the electronic states", "method": {"name": "r²SCAN+rVV10, with Löwdin's projections of the states", "program": "our DFT code", "known_error": "In our tests on 61 crystals, our DFT code and VASP agreed within 0.05 eV on a centre and 1 point on a share nine times in ten, but another choice of orbitals often changes a share by 10 to 60% of itself, and typically moves a centre by 0.1 eV, or by 0.3 for an early metal's d and 0.7 for a metal's p."}, "notes": ["Our DFT code projects the states on free atoms' orbitals, made orthogonal by Löwdin's method, and our own script averages over energy, so counts and shares are approximate.", "A shell's centre is the mean energy of the middle 80% of its filled states, over all its element's atoms, and its marks are the means around their 10% and 90% points. Its count includes its share of the bonds, so a formally empty shell has one too.", "Energies are from the Fermi level, and states are counted down to −12 eV, or −17 for Se 4p. A shell may have gaps between its marks, so its centre is a mean and needn't be a level. Weight in a distant band can pull a mark far out, and the centre too.", "Densities of states are of both spins, and are converged to about 5%, except beside narrow peaks and in dips. Those at the Fermi level are averaged over about 0.1 eV, so beside a steep edge they take in its tail.", "The rest of the states lies in shells that aren't named, such as most elements' outer s, or in no orbital, as between the atoms. Most metals' empty p shells aren't projected on, so their neighbours' counts and shares take in part of that weight.", "These states are calculated without spin–orbit coupling, which would split Se 4p."], "values": {"filled_shells": {"Ni 3d": {"electrons_per_atom": 8.6, "centre_eV": -2.54, "lower_mark_eV": -4.2, "upper_mark_eV": -1.4}, "Rh 4d": {"electrons_per_atom": 7.9, "centre_eV": -2.59, "lower_mark_eV": -5.0, "upper_mark_eV": -0.8}, "Se 4p": {"electrons_per_atom": 4.2, "centre_eV": -3.36, "lower_mark_eV": -5.7, "upper_mark_eV": -0.7}}, "states_at_the_fermi_level_per_eV_per_atom": 0.47, "mean_states_per_eV_per_atom_in_ranges_from_the_fermi_level": {"−1.5 to 0 eV": 0.92, "−0.3 to 0 eV": 0.61, "0 to 0.3 eV": 0.33, "0 to 1.5 eV": 0.34}, "shares_at_the_fermi_level_percent": {"Se 4p": 69, "Rh 4d": 24, "Ni 3d": 3, "the rest": 4}, "states_at_the_fermi_level_per_eV_per_atom_of_its_element": {"Ni 3d": 0.18, "Rh 4d": 0.44, "Se 4p": 0.48}}, "structure": {"cell": {"a": 10.038, "b": 7.265, "c": 8.044, "beta": 128.76}, "sites": [["Ni", "2a", 0, 0, 0], ["Rh", "2b", 0, 0.5, 0], ["Rh", "4f", 0.25, 0.25, 0.5], ["Se", "4i", 0.0352, 0, 0.3238], ["Se", "4i", 0.4647, 0, 0.6664], ["Se", "8j", 0.2063, 0.2431, 0.1624]], "relaxed_in": "r²SCAN+rVV10", "starting_structure": "a calculated one from the Alexandria database"}, "ground_state": {"method": "r²SCAN+rVV10", "program": "our DFT code", "energy_above_hull_meV_per_atom": 51, "magnetic_order": "none"}, "notes_on_the_results": {"notes": ["Within 1.5 eV of the Fermi level the density of states, per eV and atom and averaged over about 0.1 eV, is highest (1.32) at −1.30 eV. Within 1.5 eV of the Fermi level it is lowest (0.26) at +0.30 eV."]}, "run_times": {"this_property": ["Our DFT code, r²SCAN+rVV10 single point with density of states (12 atoms, 7×7×7 k-mesh, 13×13×13 k-mesh for the density of states): 46 s on 16 vCPUs (AMD EPYC)."]}}